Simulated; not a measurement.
{"formula": "CaCoIr2Ga4", "space_group": "R-3m", "property": "magnetic ground state among collinear orders", "method": {"name": "r²SCAN", "program": "dft", "known_error": "On metals of V to Ni other than oxides and halides in our tests, it told rightly whether a magnet has a net moment or is an antiferromagnet in 82 of 96, made strong magnets' net moments 14% too large on average, and gave moments to 13 of 22 that have no magnetic order. Its competing phases and elements may have used any of our builds. Put on one zero, their energies agreed within 0.13 meV per atom in nine of ten, but about one magnetic run in fifty ended in another state."}, "notes": ["The moments are spins alone, and a site's is that within a sphere whose radius is about 0.4 of its atom's shortest bond.", "The values with spin–orbit coupling rest on a further run, with no atom moved and the spins started along c. All the others leave it out.", "r²SCAN puts the magnetic metals Cr, Fe and Co too low in energy beside many of their compounds, so one that has been made can seem unstable, most of all where that element is among its competing phases.", "Plain r²SCAN's moments in the antiferromagnetic metals that we tested were about right where the measured ones are large, but 1 to 2 μB too high where those are about 2 μB or less. Plain r²SCAN also gives moments, small or large, to many metals that have no magnetic order."], "caution": "Some of these results are doubtful; see the notes after them.", "values": {"magnetic_order": "antiferromagnetic", "kind_of_order_is_decided_in_this_method": true, "net_moment_μB_per_formula_unit": 0.0, "site_moments_μB": {"Co": [1.26, -1.26]}, "with_spin_orbit": {"sizes_of_spin_moments_μB": {"Co": 1.25}}, "without_it_on_the_same_k_points": {"sizes_of_spin_moments_μB": {"Co": 1.26}}, "list_of_orders": [{"order": "the ground state's order (spins opposed in 2/3 of the Co–Co pairs at 4.17 Å, 1/3 at 7.23 Å and 2/3 at 9.10 Å)", "energy_meV_per_magnetic_atom": -50}, {"order": "spins opposed in 2/3 of the Co–Co pairs at 4.17 Å, 2/3 at 7.23 Å and 2/3 at 9.10 Å", "energy_meV_per_magnetic_atom": -30}, {"order": "spins opposed in 2/3 of the Co–Co pairs at 4.17 Å, 2/3 at 7.23 Å and 1/3 at 9.10 Å", "energy_meV_per_magnetic_atom": -30}, {"order": "parallel spins", "energy_meV_per_magnetic_atom": 0}]}, "structure": {"cell": {"a": 4.171, "c": 26.285}, "sites": [["Ca", "3a", 0, 0, 0], ["Co", "3b", 0, 0, 0.5], ["Ir", "6c", 0, 0, 0.2345], ["Ga", "6c", 0, 0, 0.1351], ["Ga", "6c", 0, 0, 0.4054]], "relaxed_in": "r²SCAN", "starting_structure": "a calculated one from the Alexandria database"}, "ground_state": {"method": "r²SCAN", "program": "dft", "energy_above_hull_meV_per_atom": 68}, "notes_on_the_results": {"notes": ["By their coarse meshes of k-points, the list's energies can be several meV off.", "Spins are opposed in 2/3 of the Co–Co pairs at 4.17 Å.", "This is the lowest state found from six collinear starts. The list's distances and energies, per Co, are from rougher runs with fewer k-points, on the structure relaxed from parallel spins. With the two compared states relaxed and with the full k-points, this state lies 52 meV per Co below parallel spins. The list leaves out further states, from +5.1 up.", "By our own fit to the orders' energies, the Co–Co pairs at 4.17 Å favour opposed spins, yet this order has 1/3 of them parallel. So a non-collinear order, which this search leaves out, is likely to be lower."]}}